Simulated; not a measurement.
{"formula": "Na2BiInS4", "space_group": "P2/m", "property": "orbital make-up of the electronic states", "method": {"name": "r²SCAN, with Löwdin's projections of the states", "program": "our DFT code", "known_error": "In our tests on 61 crystals, our DFT code and VASP agreed within 0.05 eV on a centre and 1 point on a share nine times in ten, but another choice of orbitals often changes a share by 10 to 60% of itself, and typically moves a centre by 0.1 eV, or by 0.3 for an early metal's d and 0.7 for a metal's p."}, "notes": ["Our DFT code projects the states on free atoms' orbitals, made orthogonal by Löwdin's method, and our own script averages over energy, so counts and shares are approximate.", "A shell's centre is the mean energy of the middle 80% of its filled states, over all its element's atoms, and its marks are the means around their 10% and 90% points. Its count includes its share of the bonds, so a formally empty shell has one too.", "Energies are from the valence-band top, and states are counted down to −17 eV. A shell may have gaps between its marks, so its centre is a mean and needn't be a level. Weight in a distant band can pull a mark far out, and the centre too.", "The shares of the highest filled and the lowest empty state are means over any states that are degenerate with them. Those within 0.3 eV can differ, since a flatter band nearby can outweigh that state.", "The rest of the states lies in shells that aren't named, such as most elements' outer s, or in no orbital, as between the atoms. At the lowest empty state it is so large that the named shells are a poor description. Most metals' empty p shells aren't projected on, so their neighbours' counts and shares take in part of that weight.", "These states are calculated without spin–orbit coupling, which would split Bi 6p and In 5p."], "caution": "The crystal's structure or ground state is in some doubt; see the notes after the results.", "values": {"filled_shells": {"Bi 6s": {"electrons_per_atom": 2.0, "centre_eV": -9.55, "lower_mark_eV": -13.5, "upper_mark_eV": -1.6}, "Bi 6p": {"electrons_per_atom": 2.1, "centre_eV": null, "lower_mark_eV": null, "upper_mark_eV": -2.2}, "In 5s": {"electrons_per_atom": 0.9, "centre_eV": -5.9, "lower_mark_eV": -12.5, "upper_mark_eV": -4.6}, "In 5p": {"electrons_per_atom": 1.5, "centre_eV": null, "lower_mark_eV": null, "upper_mark_eV": -2.0}, "S 3p": {"electrons_per_atom": 4.9, "centre_eV": -2.12, "lower_mark_eV": -4.4, "upper_mark_eV": -0.8}}, "shares_within_0.3_eV_of_the_valence_band_top_percent": {"S 3p": 83, "Bi 6s": 14, "the rest": 2}, "shares_within_0.3_eV_of_the_conduction_band_bottom_percent": {"In 5s": 42, "S 3p": 25, "the rest": 32}, "shares_of_the_highest_filled_state_percent": {"S 3p": 83, "Bi 6s": 15, "the rest": 2}, "shares_of_the_lowest_empty_state_percent": {"In 5s": 37, "S 3p": 16, "the rest": 46}}, "structure": {"cell": {"a": 6.843, "b": 3.931, "c": 7.07, "beta": 108.7}, "sites": [["Na", "1a", 0, 0, 0], ["Na", "1e", 0.5, 0.5, 0], ["Bi", "1f", 0, 0.5, 0.5], ["In", "1g", 0.5, 0, 0.5], ["S", "2m", 0.2602, 0, 0.7335], ["S", "2n", 0.2728, 0.5, 0.2759]], "relaxed_in": "r²SCAN", "starting_structure": "a calculated one from the Alexandria database"}, "ground_state": {"method": "r²SCAN", "program": "our DFT code", "energy_above_hull_meV_per_atom": 18, "magnetic_order": "none"}, "notes_on_the_results": {"notes": ["Part of Bi 6p lies far down, among the s bands, which pull its lower mark down to −12.1 eV, and can pull its centre too, which comes out at −4.31 eV, so neither is given as a value.", "Part of In 5p lies far down, among the s bands, which pull its lower mark down to −12.8 eV, and can pull its centre too, which comes out at −6.20 eV, so neither is given as a value.", "The remaining notes are on the crystal's structure and ground state.", "Spin–orbit coupling narrows the gap in r²SCAN little, if at all. In our tests on such compounds of Pb, Bi or Po, that gap was typically 20 to 30% narrower than HSE06's, which may itself be too wide."]}, "run_times": {"this_property": ["Our DFT code, r²SCAN single point with density of states (8 atoms, 112 k-points, 1,134-point k-mesh for the density of states): 30 s on 16 vCPUs (Intel Xeon)."]}}